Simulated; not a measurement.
{"formula": "Mg2TiO4", "space_group": "P4_122", "property": "large polarons", "method": {"name": "r²SCAN, by Fröhlich's model and Feynman's solution of it, from the band masses, the Born charges and the vibrations at Γ", "program": "dft", "known_error": "In our tests on six simple semiconductors and halides, the electrons' coupling lay within 20% of the value that follows from measurements in five (listed by Devreese, arXiv:cond-mat/0004497) and was half of it in CuCl (whose measured phonon we took from memory), and holes, edges of d or f bands and compounds of Pb, Bi or Po weren't tested."}, "notes": ["Masses are in electron masses, at the polar phonons' energy from each band edge, and α is the Fröhlich coupling. The model leaves out short-range forces, which can trap a carrier whatever its α.", "The remaining notes are on the crystal's structure and ground state.", "In a wide-gap oxide of Ti, V, Nb, Ta, Mo or W, the gap in r²SCAN is typically 0 to 15% below the measured edge of absorption, by our tests."], "caution": "Some of these results are doubtful; see the notes after them.", "structure": {"cell": {"a": 5.978, "c": 8.395}, "sites": [["Mg", "4a", 0, 0.2484, 0], ["Mg", "4c", 0.2521, 0.2521, 0.375], ["Ti", "4b", 0.5, 0.2365, 0], ["O", "8d", 0.0265, 0.2627, 0.7523], ["O", "8d", 0.2607, 0.4831, 0.9834]], "relaxed_in": "r²SCAN", "starting_structure": "a calculated one from the Materials Cloud three-dimensional crystals database, as copied in the data set Massive Atomic Diversity"}, "values": {"electron_frohlich_coupling": 5.8, "electron_polaron_binding_meV": null, "electron_polaron_mass_m_e": null, "hole_frohlich_coupling": 6.7, "hole_polaron_binding_meV": null, "hole_polaron_mass_m_e": null, "mean_longitudinal_polar_phonon_meV": 84}, "ground_state": {"method": "r²SCAN", "program": "dft", "energy_above_hull_meV_per_atom": 5, "magnetic_order": "none"}, "notes_on_the_results": {"notes": ["ε∞ is 3.79 and ε₀ is 14.9, and 1/ε∞ − 1/ε₀, as a mean over directions, is 0.196. The longitudinal polar modes that screen most lie between 63 and 97 meV.", "Electrons, at Γ: the conductivity mass is 4.7, and α uses ⟨√m⟩² = 5.4. Summed over the polar modes, α is 5.80, and with a mean phonon of 85 meV the length √(ħ/2mω) is 2.9 Å. The polaron is bound by 546 meV, and its mass is 65. With the band's anisotropy, the coupling is taken to add to the polaron's mass as α = 6.95 would in a round band. By direction and band, the masses run from about 2.4 to 10 or more, so one mass stands for them only roughly. The polaron's binding and mass count as no value, since so strongly coupled a carrier may well trap itself and hop, which a large polaron's model doesn't describe.", "Holes, at Γ: the conductivity mass is 6.2, and α uses ⟨√m⟩² = 7.1, over 3 bands. Summed over the polar modes, α is 6.70, and with a mean phonon of 84 meV the length √(ħ/2mω) is 2.5 Å. The polaron is bound by 648 meV, and its mass is 110. The bands' mixing, which is left out, would make the polaron heavier. By direction and band, the masses run from about 0.56 to 13 or more, so one mass stands for them only roughly. The polaron's binding and mass count as no value, since so strongly coupled a carrier may well trap itself and hop, which a large polaron's model doesn't describe."]}, "run_times": {"this_property": ["r²SCAN DFPT Γ-point phonons, permittivity and Born charges with their ground state (28 atoms, 36 k-points): 5.8 min on 16 vCPUs (AMD EPYC).", "r²SCAN single point with band energies (28 atoms, 36 k-points, bands at 49 k-points): 29 s on 16 vCPUs (Intel Xeon).", "Together these used 1.7 vCPU-hours."]}}